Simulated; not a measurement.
{"formula": "SrPd4Bi2", "space_group": "P4_2/mnm", "property": "Bader charges", "method": {"name": "r²SCAN, with Bader's analysis of the density", "program": "our DFT code", "known_error": "In our tests on over 100 crystals, our DFT code's and VASP's mean charges of an element differed by 0.01 e in the median, and by about 0.3 e at most, in perchlorates, where our DFT code's match a calculation with all the electrons."}, "notes": ["A Bader charge is not an oxidation state: in a salt it's usually smaller, and in an alloy it also counts how the atoms share the space.", "Our own script averages the atoms' charges, and gives any maximum of the density on a bond between two like atoms of a non-metal or metalloid to those atoms.", "Electrons between the atoms, as in an electride, count as an atom's unless the density has a maximum there.", "The values leave out spin–orbit coupling."], "structure": {"cell": {"a": 8.326, "c": 4.332}, "sites": [["Sr", "2a", 0, 0, 0], ["Pd", "8i", 0.1422, 0.5918, 0], ["Bi", "4f", 0.2823, 0.2823, 0]], "relaxed_in": "r²SCAN", "starting_structure": "a calculated one from the Alexandria database"}, "values": {"mean_charges_e": {"Sr": 1.38, "Pd": -0.34, "Bi": -0.02}, "mean_basin_volumes_Å3": {"Sr": 19.1, "Pd": 19.7, "Bi": 26.1}}, "ground_state": {"method": "r²SCAN", "program": "our DFT code", "energy_above_hull_meV_per_atom": 37, "magnetic_order": "none"}, "notes_on_the_results": {"notes": ["The remaining notes are on the crystal's structure and ground state.", "Another structure of this formula, one built by analogy with a form of BaPd₄Bi₂, in space group I4/mcm, lies 31 meV per atom below the crystal."]}, "run_times": {"this_property": ["Our DFT code, r²SCAN single point with Bader charges (14 atoms, 300 k-points): 64 s on 4 vCPUs (Intel Xeon)."]}}